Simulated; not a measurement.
{"formula": "Rb4AuHBr2", "space_group": "P2/m", "property": "effective masses", "method": {"name": "r²SCAN+rVV10 without spin–orbit coupling or phonons, as the bare bands' conductivity masses, averaged over each edge's carriers at 300 K", "program": "The DFT code and BoltzTraP2 26.3.1", "known_error": "We have no test on bands as narrow as its holes', whose masses depend strongly on the functional, and whose real carriers often hop as small polarons, while in our tests the electrons' masses of 12 semiconductors were 8% off HSE06's."}, "notes": ["A carrier's mass is the harmonic mean over directions.", "The distance to the next band is the least at one k-point, among the states within 0.1 eV of the edge.", "A density-of-states mass gives the effective density of states at 300 K, and can lie under the conductivity mass where a band isn't parabolic.", "Spin–orbit coupling on its heavy atoms can change the masses markedly.", "Values are capped at 50 mₑ. A heavier mass is only rough, and the interpolation's noise can make it far too light.", "Coordinates of k are in the reciprocal axes of the conventional cell.", "The remaining notes are on the crystal's structure and ground state.", "In our tests on compounds of Rh, Ir, Pd, Pt or Au with oxygen or a halogen, the gap in r²SCAN+rVV10 was typically 30 to 50% narrower than HSE06's, which may itself be too wide.", "With spin–orbit coupling a gap in r²SCAN+rVV10 is usually too narrow, so it needn't be nearer the real one than the gap without."], "structure": {"cell": {"a": 8.204, "b": 4.713, "c": 8.219, "beta": 109.2}, "sites": [["Rb", "2m", 0.2331, 0, 0.7323], ["Rb", "2n", 0.2407, 0.5, 0.2613], ["Au", "1a", 0, 0, 0], ["H", "1f", 0, 0.5, 0.5], ["Br", "1e", 0.5, 0.5, 0], ["Br", "1g", 0.5, 0, 0.5]], "relaxed_in": "r²SCAN+rVV10", "starting_structure": "a calculated one from the Alexandria database"}, "values": {"electron_mass_mₑ": 0.58, "electron_masses_by_direction_mₑ": {"along b": 0.37, "at 2° from the normal to the bc plane": 0.7, "at 2° from c": 0.91}, "electron_density_of_states_mass_mₑ": 0.9, "effective_density_of_conduction_states_at_300_K_per_cm3": 2.1e+19, "conduction_bottom_at": "zone-boundary point k = (0, 0.5, 0.5)", "distance_to_the_next_conduction_band_eV": 0.24, "hole_mass_mₑ": 11, "hole_masses_by_direction_mₑ": {"along b": 4.2, "at 17° from c": 32, "at 17° from the normal to the bc plane": "over 50"}, "hole_density_of_states_mass_mₑ": 9.5, "effective_density_of_valence_states_at_300_K_per_cm3": 7.4e+20, "valence_top_at": "zone-boundary point k = (0, 0.5, 0.5)", "distance_to_the_next_valence_band_eV": 0.73}, "ground_state": {"method": "r²SCAN+rVV10", "program": "dft", "energy_above_hull_meV_per_atom": 58, "magnetic_order": "none"}, "notes_on_the_results": {"notes": ["Holes, whose edge lies at the zone-boundary point k = (0, 0.5, 0.5): 4.23 mₑ along b, 32.3 at 17° from c and 170 at 17° from the normal to the bc plane, with a harmonic mean of 11.0. Their density-of-states mass, with all bands and valleys, is 9.53 mₑ. At the edge's own wavevector, the next band lies 0.73 eV lower. Among the states within 0.1 eV of the edge, that vertical distance is no smaller."]}, "run_times": {"this_property": ["r²SCAN+rVV10 single point with band energies (8 atoms, 32 k-points, bands at 52 k-points): 7 s on 4 vCPUs (AMD EPYC).", "r²SCAN+rVV10 single point with band energies, 5 runs (8 atoms, 32 k-points): from 7 s to 20 s (both of those: bands at 320 k-points) on 16 vCPUs, summing to 63 s.", "BoltzTraP2, band interpolation and Boltzmann transport (8 atoms, 3 bands, 800 irreducible k-points): 32 s on 4 vCPUs (AMD EPYC).", "Together these used 19 vCPU-minutes."]}}